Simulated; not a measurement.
{"formula": "Zr3RhPt2ZnIn2", "space_group": "Amm2", "property": "Bader charges", "method": {"name": "r²SCAN, with Bader's analysis of the density", "program": "our DFT code", "known_error": "In our tests on over 100 crystals, our DFT code's and VASP's mean charges of an element differed by 0.01 e in the median, and by about 0.3 e at most, in perchlorates, where our DFT code's match a calculation with all the electrons."}, "notes": ["A Bader charge is not an oxidation state: in a salt it's usually smaller, and in an alloy it also counts how the atoms share the space.", "Our own script averages the atoms' charges, and gives any maximum of the density on a bond between two like atoms of a non-metal or metalloid to those atoms.", "Electrons between the atoms, as in an electride, count as an atom's unless the density has a maximum there.", "The values leave out spin–orbit coupling."], "structure": {"cell": {"a": 3.462, "b": 12.884, "c": 7.502}, "sites": [["Zr", "2a", 0, 0, 0], ["Zr", "4d", 0, 0.1885, 0.3835], ["Rh", "2a", 0, 0, 0.5634], ["Pt", "4e", 0.5, 0.1659, 0.0925], ["Zn", "2b", 0.5, 0, 0.3107], ["In", "4e", 0.5, 0.131, 0.725]], "relaxed_in": "r²SCAN", "starting_structure": "a calculated one from the Open Quantum Materials Database"}, "values": {"mean_charges_e": {"Zr": 1.69, "Rh": -1.23, "Pt": -1.93, "Zn": -0.06, "In": 0.05}, "mean_basin_volumes_Å3": {"Zr": 14.2, "Rh": 20.5, "Pt": 25.3, "Zn": 14.5, "In": 19.5}}, "ground_state": {"method": "r²SCAN", "program": "our DFT code", "energy_above_hull_meV_per_atom": 13, "magnetic_order": "none"}, "run_times": {"this_property": ["Our DFT code, r²SCAN single point with Bader charges (9 atoms, 528 k-points): 53 s on 4 vCPUs (AMD EPYC)."]}}